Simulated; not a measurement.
{"formula": "Mg3Ga12Sn", "space_group": "P4/mmm", "property": "optical response and colour of a metal", "method": {"name": "r²SCAN", "program": "dft", "known_error": "In our tests on 21 metals, its reflectance near 633 nm missed the measured one by 4 percentage points in the median, but by 19 to 28 in copper, TiN and AuAl₂, and in an earlier test by 38 in VN."}, "notes": ["The spectrum is that of independent particles, without local fields or spin–orbit coupling. The free electrons' damping isn't calculated, but taken as 0.1 eV. The transitions between bands are smeared by 0.1 eV, and their lifetimes, which would smooth peaks and dips, are left out.", "A reflectance is a flat surface's at normal incidence, and the colour is that of its mirror reflection in daylight. They and ε are means over polarisations. The film is free-standing and has that mean ε, and the sunlight is AM1.5G. The sphere is far smaller than the wavelength, and a value for a range is a mean over photon energy.", "The lowest plasmon is taken as the first energy at which ε₁ rises through zero with an ε₂ under 2, or under 5 if that zero is sharp. The strongest peak of energy loss can lie far higher. Over 8 eV ε₁ often grazes zero, so the plasmon can be many eV wide, and another zero could have counted. Its energy hasn't been tested against measurement.", "The remaining notes are on the crystal's structure and ground state.", "r²SCAN puts grey tin, the reference for Sn, about 0.1 eV per atom too far below white tin, the metal (against the real difference in Mehl et al., arXiv:2010.07168). So a metal's formation energy can be about 0.1 eV too high for each Sn atom, as our fit to measured intermetallics also finds, with a wide scatter. That changes its energy above the hull only where elemental Sn is a competing phase."], "values": {"unscreened_plasma_energy_of_free_electrons_eV": 8.32, "least_unscreened_plasma_energy_over_polarisations_eV": 7.66, "polarisation_of_plasmon_and_onset": "across c", "lowest_plasmon_eV": 13.63, "interband_onset_eV": null, "reflectance_percent": {"450 nm": 90, "550 nm": 90, "633 nm": 90, "650 nm": 90}, "permittivity_at_633_nm": {"ε1": -51, "ε2": 22}, "interband_ε2": {"0.5 eV": 211, "0.75 eV": 139, "1 eV": 102, "1.25 eV": 76, "1.5 eV": 43, "2 eV": 19, "3 eV": 6.4, "5 eV": 1.6}, "plasmonic_quality_−ε1/ε2_at_633_nm": 2.4, "colour_CIELAB": {"L*": 96, "a*": 0, "b*": 0, "C*": 0}, "sunlight_absorbed_by_an_opaque_piece_percent": 10, "daylight_through_a_10_nm_film_percent": 10, "width_of_hyperbolic_range_eV": 0.0, "absorption_of_a_small_sphere_in_water_um2_per_um3": {"400 to 700 nm": 3.1, "700 to 1350 nm": 0.82}, "mean_interband_ε2_from_800_to_2500_nm": 107}, "structure": {"cell": {"a": 4.09, "c": 17.73}, "sites": [["Mg", "1a", 0, 0, 0], ["Mg", "2g", 0, 0, 0.2386], ["Ga", "1c", 0.5, 0.5, 0], ["Ga", "1d", 0.5, 0.5, 0.5], ["Ga", "2h", 0.5, 0.5, 0.2361], ["Ga", "4i", 0, 0.5, 0.1188], ["Ga", "4i", 0, 0.5, 0.3599], ["Sn", "1b", 0, 0, 0.5]], "relaxed_in": "r²SCAN", "starting_structure": "a calculated one from the Alexandria database"}, "ground_state": {"method": "r²SCAN", "program": "dft", "energy_above_hull_meV_per_atom": 116, "magnetic_order": "none"}, "notes_on_the_results": {"notes": ["The free electrons' plasma energy is 8.32 eV (8.6 across c and 7.7 along c). The plasmon is given for light polarised across c, where the crystal conducts best. With the transitions between bands, the lowest plasmon lies at 13.63 eV, where that polarisation's ε₁ rises through zero and ε₂, with the free electrons' part, is 0.07.", "For light polarised across c, the ε₂ of the transitions between bands is already over 1 at 0.3 eV, the lowest energy that is looked at, so no onset is given. A clear window, in which it stays under 1 just above the plasmon, is looked for only where the plasmon lies under 5 eV.", "At 633 nm, depending on the polarisation, it reflects 89% across c and 92% along c, a contrast of 2 points by the unrounded values.", "The absorption of a small sphere of it in water has no strong, clear peak between 0.5 and 5 eV, but rises to 37 μm² per μm³ by 5 eV. The sphere's plasmon needs ε₁ near −3.5 and a small ε₂."]}, "run_times": {"this_property": ["r²SCAN single point with independent-particle optics (16 atoms, 256 k-points, 128-point k-mesh for the optics, 194 bands, k·p interpolation between the k-points): 1.8 min on 4 vCPUs (AMD EPYC)."]}}